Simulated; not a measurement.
{"formula": "PdPt3Se8", "space_group": "R-3m", "property": "relaxed structure and formation energy", "method": {"name": "r²SCAN+rVV10", "program": "our DFT code", "known_error": "On layered crystals in our tests, it missed measured formation enthalpies by 0.08 eV per atom and volumes by 1.9% on average. Its competing phases and elements may have used one too. Put on one zero, their energies agreed within 0.13 meV per atom in nine of ten, but about one magnetic run in fifty ended in another state."}, "notes": ["A learned potential took the relaxation's first steps, and DFT finished it. No distortion of lower symmetry was looked for, except any that an order of spins or orbitals brings, so the crystal may be unstable against one.", "The values with spin–orbit coupling rest on a further run, with no atom moved. All the others leave it out.", "The hull is built from a list of measured and predicted phases of these elements, in the same method. Most of those were relaxed by a learned potential and then loosely by DFT, which in a few left the potential's cell as it was.", "In our tests the cohesive energies of 22 transition metals missed by 0.4 eV per atom on average, and a compound carries its elements' errors in proportion.", "A label such as Se1 counts that element's sites, in the structure's order.", "Our list of phases has no other structure of this formula, so none was compared."], "caution": "Some of these results are doubtful; see the notes after them.", "structure": {"cell": {"a": 7.375, "c": 17.226}, "sites": [["Pd", "3a", 0, 0, 0], ["Pt", "9e", 0.5, 0, 0], ["Se", "6c", 0, 0, 0.2564], ["Se", "18h", 0.1662, 0.8338, 0.5897]], "relaxed_in": "r²SCAN+rVV10", "before_relaxation": {"source": "a calculated one from the Alexandria database", "space_group": "C2/m", "cell": {"a": 12.992, "b": 7.501, "c": 7.577, "beta": 125.53}, "sites": [["Pd", "2a", 0, 0, 0], ["Pt", "2b", 0, 0.5, 0], ["Pt", "4e", 0.25, 0.25, 0], ["Se", "4i", 0.2394, 0, 0.2128], ["Se", "4i", 0.2611, 0, 0.787], ["Se", "8j", 0.0115, 0.2508, 0.7872]]}}, "values": {"formation_energy_eV_per_atom": -0.395, "energy_above_hull_meV_per_atom": 18, "cohesive_energy_eV_per_atom": 4.1, "band_gap_eV": 0.0, "states_at_fermi_level_per_eV_per_atom": 0.06, "unenhanced_sommerfeld_coefficient_mJ_per_K2_per_mol_of_atoms": 0.15, "density_g_per_cm3": 8.12, "volume_Å3_per_atom": 22.54, "magnetic_order": "none", "formation_energy_with_spin_orbit_eV_per_atom": -0.389, "band_gap_with_spin_orbit_eV": 0.0, "states_at_fermi_level_with_spin_orbit_per_eV_per_atom": 0.07, "dimensions_of_bonding": 2, "is_polar": false, "nearest_neighbours_Å": {"Pd–Se": 2.51, "Pt–Se": 2.51}, "neighbours": {"Pd": "6 Se at 2.51 Å [PdSe₆ octahedron, angles 85 to 95°]", "Pt": "6 Se at 2.51 Å [PtSe₆ octahedron, angles 85 to 95°]", "Se1": "3 Pt at 2.51 Å", "Se2": "2 Pt at 2.51 Å and 1 Pd at 2.51 Å"}, "shortest_distances_of_other_pairs_Å": {"Pd–Pt": 3.69, "Pt–Pt": 3.69}, "lowest_mixture_of_other_formulas": [{"formula": "PtSe2", "space_group": "P-3m1", "share_of_atoms": 0.75, "formation_energy_eV_per_atom": -0.443, "structure_is_from": "the Materials Project"}, {"formula": "PdSe2", "space_group": "P-3m1", "share_of_atoms": 0.25, "formation_energy_eV_per_atom": -0.323, "structure_is_by_analogy": true}], "energy_above_that_mixture_meV_per_atom": 18}, "repeats": [{"of": "relaxation and ground state", "report": ["VASP relaxed PdPt₃Se₈ again in r²SCAN+rVV10, from our DFT code's structure but with its own starting spins, with VASP's own PAW files and energies of the elements. Our DFT code's values are in brackets.", "It has space group R-3m, with a = 7.380 Å (7.375 Å), c = 17.203 Å (17.226 Å), and no atom shifted by more than 0.003 Å within the cell.", "Formation energy: −0.394 eV per atom (−0.395).", "Volume: 22.54 Å³ per atom (22.54).", "Gap: 0.00 eV (0.00)."], "run_times": {"this_calculation": ["The learned potential PET-OMat, finite-difference Hessian to precondition DFT's relaxation, 2 runs (12 atoms): 8 to 13 s each on 4 vCPUs (AMD EPYC)."]}}], "notes_on_the_results": {"notes": ["The states at the Fermi level are averaged over about 0.1 eV. Its bands overlap so little that this average may be what gives it most of them, so they and the Sommerfeld coefficient are only rough.", "The crystal's relaxation began in space group C2/m with 12 atoms in the primitive cell, and ended within 0.03 Å of the higher symmetry of space group R-3m.", "The strongest bonds, judged by their lengths, form layers, and the shortest contact between those is Se–Se at 3.75 Å.", "The formation energy is relative to fcc Pd (ferromagnetic in r²SCAN+rVV10, unlike the real metal; the moments lower it by about 10 meV per atom), fcc Pt and trigonal Se.", "The PdSe₂ in the mixture lies 9 meV per atom below a measured form, which is in space group Pbca (COD 1539273).", "The relaxed crystal is itself among the listed phases, one from Alexandria.", "No lower state came from starting with parallel spins.", "It has no gap, as the valence and conduction bands overlap, by at least 0.07 eV.", "With spin–orbit coupling it has no gap, as the valence and conduction bands overlap by at least 0.10 eV. Without it there is none, as they overlap by at least 0.07 eV. The two overlaps come from different k-points, so a change in them needn't all be the coupling's.", "Its bands, in r²SCAN+rVV10, touch or overlap only slightly, and that functional can close a real gap."]}, "run_times": {"relaxation_and_ground_state": ["The learned potential PET-MAD, first guess at the structure, which DFT may not use (12 atoms): 18 s on 4 vCPUs (AMD EPYC).", "Our DFT code, r²SCAN+rVV10 single point, 5 runs (12 atoms): from 14 s (5×5×5 k-mesh, light settings) to 32 s (5×5×5 k-mesh, spin-polarised, light settings) on 4 vCPUs (AMD EPYC), summing to 2.0 min.", "Our DFT code, r²SCAN+rVV10 relaxation, 3 runs (12 atoms): from 15 s (7×7×7 k-mesh, 2 steps) to 20 s (4×4×4 k-mesh, 7 steps) on 16 vCPUs (AMD EPYC), summing to 51 s.", "Our DFT code, r²SCAN+rVV10 single point with band energies, 3 runs (12 atoms, 243 k-points): from 18 s (bands at 17 k-points) to 43 s (bands at 289 k-points) on 16 vCPUs (AMD EPYC), summing to 80 s.", "Our DFT code, r²SCAN+rVV10 single point with density of states (12 atoms, 4×4×4 k-mesh, 8×8×8 k-mesh for the density of states): 13 s on 16 vCPUs (AMD EPYC).", "Our DFT code, r²SCAN+rVV10+SOC single point with density of states (12 atoms, 4×4×4 k-mesh, 8×8×8 k-mesh for the density of states): 25 s on 16 vCPUs (AMD EPYC).", "Our DFT code, r²SCAN+rVV10+SOC single point with band energies (12 atoms, 4×4×4 k-mesh, bands at 11 k-points): 19 s on 16 vCPUs (AMD EPYC).", "Together these used 59 vCPU-minutes."]}}